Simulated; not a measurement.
{"formula": "Ag2VO(P2O7)", "space_group": "P2_1/c", "property": "relaxed structure and formation energy", "method": {"name": "r²SCAN+U (U = 1 eV on V)", "program": "dft", "known_error": "On oxides and halides with a U in our tests, it missed measured formation enthalpies by 0.03 eV per atom and volumes by 1% on average. Its competing phases and elements may have used any of our builds. Put on one zero, their energies agreed within 0.13 meV per atom in nine of ten, but about one magnetic run in fifty ended in another state."}, "notes": ["The hull is built from a list of measured and predicted phases of these elements, in the same method. Most of those were relaxed by a learned potential and then loosely by DFT, which in a few left the potential's cell as it was.", "The energies of the metals with a U, and of O₂, F₂ and Cl₂, each have a shift that is fitted to measured formation enthalpies.", "A label such as Ag1 counts that element's sites, in the structure's order.", "The formation energy is relative to fcc Ag, V's fitted energy, black P (measured enthalpies usually start from red P or else from white P, which lies higher) and O₂'s fitted energy.", "Our list of phases has no other structure of this formula, so none was compared.", "In our tests on six oxides and oxyhalides of Ti or V with one d electron, the gap in r²SCAN with a U was 0.1 to 0.7 eV too narrow in three, but about 0.8 too wide in the three whose measured gaps are only 0.1 to 0.2 eV.", "r²SCAN+U can choose the wrong magnetic order, or give one to a crystal that really has none.", "A U can give moments to a compound with one d electron that really has none, as it does the metal SrVO₃, and VO₂, whose ions really pair."], "caution": "Some of these results are doubtful; see the notes after them.", "values": {"formation_energy_eV_per_atom": -2.007, "energy_above_hull_meV_per_atom": 0, "band_gap_eV": 1.99, "gap_is_direct": false, "least_direct_gap_eV": 2.05, "density_g_per_cm3": 4.64, "volume_Å3_per_atom": 12.56, "magnetic_order": "ferrimagnetic", "kind_of_order_is_decided_in_this_method": false, "net_moment_μB_per_formula_unit": 0.5, "dimensions_of_bonding": 3, "is_polar": false, "nearest_neighbours_Å": {"P–O": 1.52, "V–O": 1.64, "Ag–O": 2.28}, "neighbours": {"Ag1": "9 O (4 at 2.35 to 2.58 and 5 at 2.95 to 3.13 Å)", "Ag2": "5 O at 2.28 to 2.69 Å [distorted AgO₅ trigonal bipyramid; 1 more O at 3.09 Å]", "V": "6 O (1 at 1.64 and 5 at 2.00 to 2.14 Å) [VO₆ octahedron, uneven bonds, angles 80 to 99°]", "P1 and P2": "4 O at 1.52 to 1.62 Å", "O1 and O2": "1 P at 1.52 to 1.53 Å, 1 V at 2.00 to 2.14 Å and 1 Ag at 2.39 to 2.58 Å", "O3": "1 P at 1.52 Å and 3 Ag (1 at 2.35, 1 at 2.40 and 1 at 2.52 Å)", "O4": "1 P at 1.53 Å, 1 V at 2.04 Å (P–O–V 134°) and 2 Ag at 2.44 and 2.95 Å", "O5": "1 P at 1.52 Å and 1 V at 2.00 Å (P–O–V 132°)", "O6": "2 P at 1.60 and 1.62 Å (132° apart) and 1 Ag at 2.95 Å", "O7": "1 V at 1.64 Å and 2 Ag at 2.28 and 2.35 Å", "O8": "1 P at 1.52 Å, 1 V at 2.02 Å (P–O–V 139°) and 1 Ag at 2.69 Å"}, "shortest_distances_of_other_pairs_Å": {"Ag–P": 3.13, "Ag–Ag": 3.33, "Ag–V": 3.56}, "lowest_mixture_of_other_formulas": [{"formula": "AgV2(P2O7)2", "space_group": "P-1", "share_of_atoms": 0.538, "formation_energy_eV_per_atom": -2.368, "structure_is_by_analogy": true}, {"formula": "Ag2VO2(PO4)", "space_group": "C2/m", "share_of_atoms": 0.256, "formation_energy_eV_per_atom": -1.806, "structure_is_from": "the Materials Project"}, {"formula": "Ag3PO4", "space_group": "C2/c", "share_of_atoms": 0.205, "formation_energy_eV_per_atom": -1.308, "structure_is_by_analogy": true}], "energy_above_that_mixture_meV_per_atom": 0}, "measured": ["Measured at an unlisted temperature: a = 7.739 Å, b = 13.611 Å, c = 6.294 Å and β = 99.00° (Daidouh et al., Journal of Solid State Chemistry, 1997; COD 1509704). The relaxed volume is 0.3% smaller. In the measured cell, the relaxed fractional coordinates put every atom within 0.17 Å of its measured place. One V atom's nearest O in the measured crystal lies at 1.57 Å, and in the relaxed one those two lie 1.64 Å apart. Either the calculation or the measurement may be at fault, since published coordinates are often much less sure than the cell.", "Measured: volume 12.59 Å³/atom (diffraction).", "Measured: volume 12.59 Å³/atom (25 K, diffraction)."], "structure": {"cell": {"a": 7.669, "b": 13.746, "c": 6.278, "beta": 99.32}, "sites": [["Ag", "4e", 0.0323, 0.1448, 0.4246], ["Ag", "4e", 0.45, 0.2096, 0.3507], ["V", "4e", 0.2752, 0.5776, 0.7341], ["P", "4e", 0.1381, 0.1265, 0.965], ["P", "4e", 0.328, 0.5209, 0.2509], ["O", "4e", 0.0366, 0.6405, 0.6873], ["O", "4e", 0.1307, 0.0531, 0.1436], ["O", "4e", 0.2157, 0.2235, 0.0487], ["O", "4e", 0.2175, 0.5415, 0.0301], ["O", "4e", 0.2781, 0.5911, 0.4179], ["O", "4e", 0.2766, 0.0866, 0.8161], ["O", "4e", 0.3954, 0.6728, 0.8174], ["O", "4e", 0.4759, 0.0195, 0.2589]], "relaxed_in": "r²SCAN+U (U = 1 eV on V)", "before_relaxation": {"source": "a measured one from the Crystallography Open Database", "space_group": "P2_1/c", "cell": {"a": 7.739, "b": 13.611, "c": 6.294, "beta": 99}, "sites": [["Ag", "4e", 0.014, 0.147, 0.414], ["Ag", "4e", 0.438, 0.201, 0.35], ["V", "4e", 0.277, 0.578, 0.731], ["P", "4e", 0.141, 0.127, 0.962], ["P", "4e", 0.329, 0.521, 0.255], ["O", "4e", 0.034, 0.642, 0.686], ["O", "4e", 0.139, 0.057, 0.142], ["O", "4e", 0.214, 0.226, 0.027], ["O", "4e", 0.228, 0.546, 0.032], ["O", "4e", 0.269, 0.592, 0.414], ["O", "4e", 0.279, 0.092, 0.807], ["O", "4e", 0.377, 0.676, 0.802], ["O", "4e", 0.485, 0.021, 0.256]]}}, "notes_on_the_results": {"notes": ["DFT reaches this structure both by itself and after a learned potential has taken the relaxation's first steps. No distortion of lower symmetry was looked for, except any that an order of spins or orbitals brings, so the crystal may be unstable against one.", "Through its 9 O, Ag1 shares edges with 4 Ag, 2 V and 5 P, and corners with 2 Ag and 2 V. Through its 5 O, Ag2 shares edges with 3 Ag, and corners with 2 Ag (Ag–O–Ag 131 to 160°), 3 V and 3 P. Through its 6 O, V shares edges with 2 Ag, and corners with 5 Ag and 5 P. Through its 4 O, P1 shares edges with 3 Ag, and corners with 2 Ag, 2 V and 1 P (P–O–P 132°). Through its 4 O, P2 shares edges with 2 Ag, and corners with 1 Ag, 3 V and 1 P (P–O–P 132°).", "The Ag₃PO₄ in the mixture lies 12 meV per atom below a measured form, which is in space group P-43n (COD 1007043).", "The relaxed crystal is itself among the listed phases, one from the Materials Project, and the Materials Project or the COD lists a sample in its space group.", "The magnetic order is undecided, since the lowest states are too close to rank with confidence.", "The gap depends on the order: in r²SCAN+U and on the same k-points, another state, with opposed spins and no net moment, has a gap that is 0.18 eV wider.", "Occupations of the d shells' natural orbitals, out of 1 for each spin, with U = 1 eV on V: V, majority 0.99, 0.36, 0.30, 0.29, 0.21 and minority 0.31, 0.22, 0.21, 0.20, 0.07.", "The electrons with a U may settle in several states, and this is the lowest that a search found in this cell.", "The band gap is indirect, from the zone-boundary point k = (0, 0.5, 0) to a point near k = (0.3, 0.46, 0.39). Both edges of the gap belong to the majority spin. The least direct gap within one spin lies at a point near k = (0.17, 0.5, 0). Here k is in the reciprocal axes of the conventional cell."]}, "run_times": {"relaxation_and_ground_state": ["The learned potential PET-OMat, first guess at the structure, which DFT may not use (52 atoms): 12 s on 4 vCPUs (AMD EPYC).", "r²SCAN+U single point, 25 runs: from 12 s (52 atoms, 18 k-points, light settings) to 4.5 min (104 atoms, 32 k-points, spin-polarised) on 16 vCPUs (AMD EPYC), summing to 24 min.", "r²SCAN+U search for the lowest filling of the orbitals, 2 runs (52 atoms, 6 k-points, spin-polarised, light settings): 2.8 min each on 4 vCPUs (AMD EPYC).", "r²SCAN+U search for the lowest filling of the orbitals (52 atoms, 6 k-points, spin-polarised, light settings): 26 s on 16 vCPUs (AMD EPYC).", "r²SCAN+U relaxation, 2 runs (52 atoms, spin-polarised): 51 s (12 k-points, 7 steps) and 83 s (18 k-points, 9 steps) on 16 vCPUs (AMD EPYC).", "r²SCAN+U single point with band energies, 2 runs (52 atoms, 64 k-points, spin-polarised): 2.9 min (bands at 38 k-points) and 4.3 min (bands at 61 k-points) on 16 vCPUs (AMD EPYC).", "Together these used 9.5 vCPU-hours."]}}